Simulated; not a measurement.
{"formula": "Sr2IrAuC", "space_group": "P4/mmm", "property": "optical response and colour of a metal", "method": {"name": "r²SCAN", "program": "dft", "known_error": "In our tests on 21 metals, its reflectance near 633 nm missed the measured one by 4 percentage points in the median, but by 19 to 28 in copper, TiN and AuAl₂, and in an earlier test by 38 in VN."}, "notes": ["The spectrum is that of independent particles, without local fields or spin–orbit coupling. The free electrons' damping isn't calculated, but taken as 0.1 eV. The transitions between bands are smeared by 0.1 eV, and their lifetimes, which would smooth peaks and dips, are left out.", "A reflectance is a flat surface's at normal incidence, and the colour is that of its mirror reflection in daylight. They and ε are means over polarisations. The film is free-standing and has that mean ε, and the sunlight is AM1.5G. The sphere is far smaller than the wavelength, and a value for a range is a mean over photon energy. The dip is the lowest clear local minimum from 390 to 750 nm, and its place is only rough.", "r²SCAN puts the filled d bands of Au too high, so any transitions from them begin too low, in a true metal by some tenths of an eV.", "The lowest plasmon is taken as the first energy at which ε₁ rises through zero with an ε₂ under 2, or under 5 if that zero is sharp. The strongest peak of energy loss can lie far higher. Over 8 eV ε₁ often grazes zero, so the plasmon can be many eV wide, and another zero could have counted. Its energy hasn't been tested against measurement."], "structure": {"cell": {"a": 5.488, "c": 3.836}, "sites": [["Sr", "2e", 0, 0.5, 0.5], ["Ir", "1a", 0, 0, 0], ["Au", "1c", 0.5, 0.5, 0], ["C", "1b", 0, 0, 0.5]], "relaxed_in": "r²SCAN", "starting_structure": "a calculated one from the Alexandria database"}, "values": {"unscreened_plasma_energy_of_free_electrons_eV": 4.43, "least_unscreened_plasma_energy_over_polarisations_eV": 2.3, "polarisation_of_plasmon_and_onset": "along c", "lowest_plasmon_eV": 12.85, "interband_onset_eV": null, "reflectance_percent": {"450 nm": 40, "550 nm": 48, "633 nm": 49, "650 nm": 47}, "permittivity_at_633_nm": {"ε1": 0.63, "ε2": 15}, "dip_in_reflectance": {"wavelength_nm": 410, "reflectance_percent": 31}, "interband_ε2": {"0.5 eV": 5.4, "0.75 eV": 2.7, "1 eV": 1.8, "1.25 eV": 7.5, "1.5 eV": 15, "2 eV": 14, "3 eV": 5.9, "5 eV": 3.6}, "colour_CIELAB": {"L*": 75, "a*": -2, "b*": 9, "C*": 9}, "sunlight_absorbed_by_an_opaque_piece_percent": 51, "daylight_through_a_10_nm_film_percent": 37, "width_of_hyperbolic_range_eV": 0.58, "absorption_of_a_small_sphere_in_water_um2_per_um3": {"400 to 700 nm": 26, "700 to 1350 nm": 5.9}, "mean_interband_ε2_from_800_to_2500_nm": 5.8}, "ground_state": {"method": "r²SCAN", "program": "dft", "energy_above_hull_meV_per_atom": 25, "magnetic_order": "none"}, "notes_on_the_results": {"notes": ["The free electrons' plasma energy is 4.43 eV (2.3 across c and 6.9 along c). The plasmon is given for light polarised along c, where the crystal conducts best. That polarisation's ε₁ first rises through zero at 4.93 eV, but with an ε₂ of 3.1 that is too damped to count as a plasmon. With such a loss a zero counts only if its width is under a fifth of its energy, and this one's width is 3.12 eV. The lowest zero that is sharp, or has little loss, is the plasmon at 12.85 eV.", "Up to 8 eV, the mean ε₂ of the transitions between bands has a local peak of 15 at 1.6 eV. For light polarised along c, the ε₂ of the transitions between bands is already over 1 at 0.3 eV, the lowest energy that is looked at, so no onset is given. A clear window, in which it stays under 1 just above the plasmon, is looked for only where the plasmon lies under 5 eV.", "At 633 nm, by axis, ε is 2.0 + 15i across c and −2.1 + 14i along c. Depending on the polarisation, it reflects 47% across c and 51% along c, a contrast of 4 points.", "Between 0.5 and 5 eV, a small sphere of it in water absorbs with its most prominent peak at 4.52 eV, where its cross-section for each volume is 71 μm² per μm³ and ε is −0.82 + 3.4i for the polarisation that absorbs most. The sphere's plasmon needs ε₁ near −3.5 and a small ε₂.", "From 0.80 eV to 1.38 eV the crystal is hyperbolic: ε₁ is negative for one polarisation and positive for another, and in both larger in size than ε₂. The loss matters least at 1.02 eV, where ε is 12 + 2.7i across c and −35 + 5.9i along c. Its lower end is set by the positive ε₁, and just beyond it ε is 3.9 + 4.1i across c. Its upper end is set by the positive ε₁, and just beyond it ε is 16 + 16i across c."]}, "run_times": {"this_property": ["r²SCAN single point with independent-particle optics (5 atoms, 504 k-points, 252-point k-mesh for the optics, 81 bands, k·p interpolation between the k-points): 41 s on 4 vCPUs (AMD EPYC)."]}}